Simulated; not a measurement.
{"material": "amorphous SiO₂/largely crystalline HfO₂ with an oxide layer of 75% C and 25% Dy", "family": "dipole layers between amorphous silica and largely crystalline hafnia", "design": {"dopant": "Dy", "codopant": "C", "share": 75}, "added_cations_1e14_per_cm2": {"C": 5.44, "Dy": 1.81}, "method": "Learned potentials made this structure. NEP89 quenched the two films, and PET-MAD relaxed them, and then, with every mass set to 25 u, melted the middle of the stack at 5000 K, held it at 3200 K for 4.5 ps, cooled it to 1400 K in 9 ps and then to 100 K, and relaxed it. r²SCAN in our DFT code at 500 eV (PAW, Γ point, dipole correction) then relaxed it for up to 12 steps, towards 0.12 eV/Å. Atoms tagged 0 stayed where the potentials put them, and those tagged 2 moved as one body. The undoped stacks' and crystalline oxides' values were calculated beforehand in our DFT code, with the same PAW files. A threshold shift is the vacuum step of a blank, which is the same stack with a layer of HfO₂, less this stack's. The learned potential is poor for open 4f shells, so it melted Y in place of Dy, and only the DFT relaxation tells the two apart. There Dy is trivalent, with its 4f electrons held in the core, so their levels are left out of the gap. In trials with C alone, no chain of bonds joined the silica to the hafnia in 12 of 16 cells. The shift of such a cell is that of two separate faces with the oxide between them, and not of a bonded gate stack. About half of the carbon was free CO₂.", "check_against_measurements": "This method missed its check: for six elements, differences between mean shifts were 0.32 V off, where 0.25 was allowed and predicting no change gives 0.44. That supports a large change's direction, and not its size. The other quantities are unchecked. No measured shift was compared for C. Measured with Dy alone, in other stacks: about −0.25 V from a 1 nm cap, of which an unknown share reached the interface (Van Elshocht et al., Journal of Vacuum Science and Technology B 27, 209, 2009).", "limits": "There is no silicon channel, gate metal or fixed charge, and the layer was put at the interface by hand. The potentials have no explicit long-range electrostatics. PET-MAD's energies favour large dipoles more than r²SCAN's do, so it probably exaggerates differences between layers. The slab's free faces can set its gap. The melt's height is fixed by an assumed volume for each oxide, which the added thickness mostly repeats.", "note": "This is one small glass. Its step scatters from glass to glass by 0.6 to 1.2 V, depending on the layer, so only the mean of many is a prediction. A state's shares are as our DFT code divides it among the atoms, and another division would give other shares.", "caution": "Some of these results are doubtful; see the notes after them.", "zero_of_the_shifts": "The blank only adds HfO₂ to HfO₂, which should shift nothing, yet its vacuum step lies 0.26 ± 0.05 V from that of the stack with no layer, for an unknown cause. So the zero of these shifts is unsure by about that much, and those from the blank were mostly more negative than the measured ones.", "r2SCAN": {"vacuum_step_hafnia_less_silica_eV": -1.514, "slab_gap_eV": 3.888, "highest_filled_state_shares": {"Si": 0.0, "O": 0.94, "Hf": 0.05, "C": 0.01, "Dy": 0.0}, "lowest_empty_state_shares": {"Si": 0.0, "O": 0.41, "Hf": 0.59, "C": 0.0, "Dy": 0.0}, "threshold_shift_V": -0.508, "largest_force_left_eV_per_angstrom": 0.519, "dopants": {"C": {"effective_coordination_number": 2.33, "oxygen_bond_angstrom": 1.202, "share_of_its_oxygens_on_Si": 0.0, "share_of_its_oxygens_on_Hf": 0.43}, "Dy": {"effective_coordination_number": 4.77, "oxygen_bond_angstrom": 2.234, "share_of_its_oxygens_on_Si": 0.22, "share_of_its_oxygens_on_Hf": 0.56}}, "Si_O_Si_bridges": 47, "oxygens_on_one_Si": 2, "O_O_bonds": 0}, "structure_from_the_learned_potentials": {"cell_angstrom": [10.5, 10.5, 30.0], "elements": "Si O Si O Si O Si Si O O O Si O Si O O O Si O O O O Si O Si O O O O Si O O O O O O Si Si Si Si Si O O O O O Si O O O O O O O O O Si O O O Si Si O O O Si O Si O O Si Si O O Hf Hf O O Hf O Hf O O O O Hf Hf O Hf O Hf O O Hf O O O O O Hf O Hf O O O O Hf O O O O Hf O O Hf O O Hf Hf O O Hf O Hf Hf O Hf O O O Hf O O O Hf O O O O O O Hf Hf O C O O C O O O C O O Dy O O O C C C O Dy O O O O", "tags": "01010000111111011111110110011001001011101000011110000010000101001101001012122112212112211222111221112121111122121111221112221212122122122212122211111111111111111111111", "positions_angstrom": [[3.743, 9.258, 7.228], [5.049, 3.87, 10.771], [0.996, 9.025, 6.386], [3.0, 2.278, 10.731], [5.669, 6.847, 7.394], [3.729, 0.395, 7.441], [1.188, 6.043, 6.067], [9.689, 3.949, 5.835], [10.269, 7.281, 12.18], [1.066, 6.042, 14.196], [7.878, 6.709, 13.008], [8.737, 1.282, 9.297], [1.589, 7.043, 9.78], [1.781, 5.494, 10.237], [6.398, 7.084, 8.819], [8.182, 7.86, 10.625], [4.388, 2.512, 12.962], [7.478, 5.287, 12.345], [0.368, 4.735, 9.884], [9.065, 0.122, 10.408], [6.128, 4.657, 12.993], [1.666, 9.547, 10.458], [3.985, 4.706, 6.188], [9.092, 1.529, 12.64], [2.941, 1.967, 12.368], [5.349, 4.508, 5.262], [6.988, 3.467, 7.096], [8.788, 2.639, 10.22], [2.069, 8.236, 12.781], [10.188, 5.199, 8.501], [9.614, 4.097, 7.463], [0.375, 10.268, 12.504], [8.946, 6.193, 8.786], [3.477, 3.138, 6.427], [1.814, 2.708, 13.235], [4.702, 2.614, 8.508], [5.538, 3.338, 12.208], [8.747, 7.804, 12.146], [3.895, 3.3, 9.811], [4.295, 1.884, 7.124], [8.374, 2.706, 11.797], [2.595, 9.152, 6.078], [4.532, 5.652, 7.438], [8.241, 4.316, 5.13], [0.747, 9.041, 7.997], [2.936, 4.6, 9.514], [1.22, 6.814, 12.81], [7.285, 5.469, 10.741], [1.934, 5.677, 11.837], [8.18, 1.117, 6.092], [0.695, 7.567, 5.72], [9.844, 1.242, 8.101], [0.072, 10.287, 5.898], [0.232, 5.026, 5.249], [2.885, 0.323, 12.459], [2.716, 5.594, 5.663], [6.854, 4.629, 5.944], [5.634, 1.477, 6.311], [7.288, 1.22, 8.503], [6.806, 2.374, 11.961], [9.772, 1.103, 6.45], [9.385, 0.062, 12.019], [5.046, 8.304, 6.891], [3.22, 8.6, 8.621], [8.673, 4.157, 12.485], [7.688, 6.636, 9.691], [6.85, 6.189, 6.454], [1.734, 8.537, 9.218], [0.929, 5.877, 7.678], [10.278, 2.436, 5.651], [1.804, 9.683, 12.066], [7.044, 1.832, 7.006], [0.537, 10.218, 18.073], [3.052, 2.988, 22.857], [2.71, 9.804, 20.79], [1.803, 6.48, 24.444], [5.906, 4.735, 24.868], [0.242, 3.022, 19.825], [0.208, 6.7, 20.162], [0.657, 4.731, 24.87], [1.804, 2.982, 24.444], [1.833, 7.946, 20.566], [8.301, 2.982, 22.858], [8.622, 0.7, 15.708], [0.078, 8.134, 18.611], [9.715, 8.23, 23.339], [7.053, 2.983, 24.444], [9.468, 4.93, 21.294], [1.895, 3.082, 20.908], [0.659, 8.231, 24.864], [4.466, 8.234, 23.339], [5.58, 9.984, 23.054], [3.83, 9.858, 19.222], [8.854, 3.079, 20.576], [3.616, 5.922, 18.761], [0.658, 1.233, 24.867], [8.3, 6.486, 22.857], [9.47, 1.203, 21.28], [6.414, 6.671, 19.175], [3.327, 6.314, 20.65], [3.1, 4.736, 24.816], [7.344, 5.134, 18.118], [0.329, 6.479, 23.054], [1.769, 1.011, 20.497], [4.414, 4.616, 21.221], [7.085, 8.434, 20.868], [5.584, 8.543, 19.354], [8.9, 4.557, 16.618], [0.331, 2.983, 23.053], [3.05, 9.982, 22.856], [8.976, 6.155, 19.156], [9.716, 4.731, 23.341], [5.758, 4.655, 17.146], [5.486, 9.112, 17.449], [5.473, 2.821, 20.525], [4.374, 1.355, 21.28], [8.35, 1.236, 24.815], [1.802, 9.981, 24.441], [3.931, 4.2, 17.791], [9.551, 7.841, 21.227], [5.244, 2.484, 18.604], [9.716, 1.233, 23.34], [5.908, 1.233, 24.869], [7.052, 6.484, 24.443], [7.958, 10.344, 20.693], [3.1, 8.233, 24.814], [7.809, 6.531, 20.776], [3.1, 1.235, 24.809], [5.768, 10.295, 11.212], [8.347, 4.734, 24.812], [4.466, 4.734, 23.34], [7.194, 8.659, 15.149], [8.351, 8.233, 24.816], [8.3, 9.984, 22.858], [4.876, 0.5, 17.868], [5.58, 2.983, 23.055], [3.051, 6.483, 22.857], [5.909, 8.236, 24.866], [1.611, 5.233, 20.751], [0.327, 9.982, 23.054], [9.156, 9.778, 19.149], [4.468, 1.233, 23.338], [7.054, 9.983, 24.445], [5.579, 6.485, 23.052], [9.32, 3.536, 17.247], [3.068, 7.905, 15.859], [3.211, 1.16, 17.175], [5.44, 9.285, 11.671], [10.347, 2.885, 16.868], [7.186, 1.828, 20.714], [2.885, 3.184, 19.27], [3.616, 8.816, 15.401], [4.338, 8.13, 21.114], [4.154, 9.735, 14.939], [1.222, 4.023, 14.817], [7.517, 6.852, 16.55], [6.397, 10.391, 19.416], [8.537, 9.326, 12.669], [7.518, 0.906, 15.944], [7.324, 7.768, 15.859], [10.274, 9.367, 18.621], [7.119, 4.394, 20.142], [1.43, 1.705, 18.173], [5.119, 8.267, 12.127], [6.403, 1.145, 16.195], [8.584, 3.217, 18.304], [2.588, 4.0, 16.424]]}, "structure_after_r2SCAN": {"cell_angstrom": [10.5, 10.5, 30.0], "elements": "Si O Si O Si O Si Si O O O Si O Si O O O Si O O O O Si O Si O O O O Si O O O O O O Si Si Si Si Si O O O O O Si O O O O O O O O O Si O O O Si Si O O O Si O Si O O Si Si O O Hf Hf O O Hf O Hf O O O O Hf Hf O Hf O Hf O O Hf O O O O O Hf O Hf O O O O Hf O O O O Hf O O Hf O O Hf Hf O O Hf O Hf Hf O Hf O O O Hf O O O Hf O O O O O O Hf Hf O C O O C O O O C O O Dy O O O C C C O Dy O O O O", "tags": "01010000111111011111110110011001001011101000011110000010000101001101001012122112212112211222111221112121111122121111221112221212122122122212122211111111111111111111111", "positions_angstrom": [[3.743, 9.258, 7.228], [5.043, 3.89, 10.756], [0.996, 9.025, 6.386], [3.024, 2.253, 10.661], [5.669, 6.847, 7.394], [3.729, 0.395, 7.441], [1.188, 6.043, 6.067], [9.689, 3.949, 5.835], [10.297, 7.31, 12.084], [1.018, 6.136, 14.17], [7.924, 6.688, 12.965], [8.734, 1.279, 9.291], [1.59, 7.049, 9.777], [1.781, 5.502, 10.234], [6.398, 7.084, 8.819], [8.16, 7.863, 10.597], [4.329, 2.56, 12.935], [7.488, 5.269, 12.327], [0.368, 4.74, 9.886], [9.086, 0.118, 10.389], [6.129, 4.66, 12.974], [1.659, 9.57, 10.438], [3.985, 4.706, 6.188], [9.043, 1.497, 12.64], [2.926, 1.968, 12.289], [5.349, 4.508, 5.262], [6.988, 3.467, 7.096], [8.768, 2.627, 10.223], [2.096, 8.257, 12.735], [10.188, 5.199, 8.501], [9.614, 4.097, 7.463], [0.398, 10.3, 12.495], [8.946, 6.193, 8.786], [3.477, 3.138, 6.427], [1.718, 2.696, 13.032], [4.702, 2.614, 8.508], [5.513, 3.353, 12.197], [8.766, 7.8, 12.096], [3.902, 3.313, 9.789], [4.295, 1.884, 7.124], [8.336, 2.676, 11.792], [2.595, 9.152, 6.078], [4.532, 5.652, 7.438], [8.241, 4.316, 5.13], [0.747, 9.041, 7.997], [2.932, 4.609, 9.508], [1.224, 6.856, 12.773], [7.301, 5.447, 10.725], [1.936, 5.682, 11.837], [8.18, 1.117, 6.092], [0.695, 7.567, 5.72], [9.844, 1.242, 8.101], [0.072, 10.287, 5.898], [0.232, 5.026, 5.249], [2.917, 0.331, 12.418], [2.716, 5.594, 5.663], [6.854, 4.629, 5.944], [5.634, 1.477, 6.311], [7.288, 1.22, 8.503], [6.762, 2.356, 11.952], [9.772, 1.103, 6.45], [9.406, 0.056, 11.997], [5.046, 8.304, 6.891], [3.22, 8.6, 8.621], [8.661, 4.121, 12.484], [7.684, 6.623, 9.682], [6.85, 6.189, 6.454], [1.732, 8.542, 9.216], [0.929, 5.877, 7.678], [10.278, 2.436, 5.651], [1.82, 9.708, 12.042], [7.044, 1.832, 7.006], [0.829, 10.142, 17.435], [3.281, 2.831, 22.214], [2.95, 9.701, 20.142], [2.032, 6.323, 23.8], [6.135, 4.578, 24.224], [0.452, 2.885, 19.135], [0.454, 6.602, 19.447], [0.886, 4.574, 24.227], [2.033, 2.826, 23.8], [2.084, 7.824, 19.885], [8.53, 2.825, 22.214], [9.048, 0.238, 15.472], [0.335, 8.041, 17.916], [9.944, 8.073, 22.696], [7.282, 2.826, 23.801], [9.681, 4.76, 20.652], [2.066, 2.94, 20.278], [0.888, 8.074, 24.22], [4.695, 8.078, 22.696], [5.81, 9.827, 22.411], [4.116, 9.775, 18.611], [9.066, 2.934, 19.931], [3.824, 5.711, 18.123], [0.888, 1.076, 24.223], [8.529, 6.329, 22.214], [9.713, 1.064, 20.635], [6.587, 6.504, 18.619], [3.56, 6.163, 20.003], [3.329, 4.579, 24.172], [7.504, 5.015, 17.511], [0.558, 6.322, 22.411], [1.996, 0.886, 19.868], [4.645, 4.48, 20.591], [7.354, 8.305, 20.232], [5.831, 8.422, 18.769], [9.13, 4.434, 15.998], [0.56, 2.826, 22.41], [3.279, 9.825, 22.212], [9.184, 6.028, 18.508], [9.945, 4.574, 22.697], [5.945, 4.515, 16.519], [5.682, 8.91, 16.847], [5.685, 2.665, 19.903], [4.622, 1.161, 20.642], [8.58, 1.079, 24.172], [2.031, 9.824, 23.797], [4.122, 3.995, 17.17], [9.808, 7.673, 20.575], [5.488, 2.327, 17.981], [9.945, 1.076, 22.696], [6.137, 1.076, 24.226], [7.281, 6.327, 23.799], [8.219, 10.208, 20.036], [3.33, 8.076, 24.171], [8.05, 6.38, 20.153], [3.329, 1.078, 24.165], [5.537, 10.064, 10.424], [8.576, 4.577, 24.169], [4.695, 4.577, 22.697], [7.292, 8.657, 14.768], [8.58, 8.076, 24.172], [8.529, 9.828, 22.215], [5.149, 0.344, 17.203], [5.809, 2.826, 22.412], [3.28, 6.326, 22.214], [6.138, 8.079, 24.223], [1.826, 5.109, 20.076], [0.556, 9.825, 22.41], [9.436, 9.683, 18.488], [4.697, 1.076, 22.695], [7.283, 9.826, 23.801], [5.808, 6.328, 22.409], [9.458, 3.373, 16.628], [3.998, 7.095, 14.918], [3.522, 1.057, 16.502], [5.3, 9.058, 10.951], [10.438, 2.665, 16.234], [7.408, 1.676, 20.086], [3.16, 3.002, 18.704], [4.264, 8.179, 14.58], [4.573, 7.984, 20.482], [4.534, 9.255, 14.223], [1.07, 4.035, 14.546], [7.697, 6.785, 16.062], [6.703, 10.248, 18.72], [8.568, 9.313, 12.623], [7.955, 0.575, 15.57], [7.44, 7.743, 15.446], [10.553, 9.288, 17.948], [7.329, 4.246, 19.519], [1.708, 1.669, 17.444], [5.063, 8.049, 11.478], [6.849, 0.956, 15.668], [8.712, 3.079, 17.663], [2.522, 3.711, 16.071]]}, "notes_on_the_results": {"known_limit": "Where our DFT code holds a lanthanide's 4f shell in the core, it uses pslibrary's PAW files with an added f projector. That projector was set by agreement with VASP, so a repeat in VASP isn't wholly independent. "}, "run_times": ["melt and quench of 2 cells with the learned potential PET-MAD, 64 runs (167 atoms): 2,157 to 5,094 s each on 4 vCPUs (AMD EPYC, Intel Xeon).", "r²SCAN relaxation in our DFT code, 122 runs (167 atoms): 182 to 1,385 s each on 16 vCPUs (AMD EPYC, Intel Xeon).", "HSE06 single point in our DFT code, 4 runs (167 atoms): 470 to 719 s each on 16 vCPUs (AMD EPYC).", "r²SCAN relaxation in our DFT code (167 atoms): 643 s on 16 vCPUs (AMD EPYC)."]}